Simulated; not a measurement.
{"formula": "LaCuIn6", "space_group": "P4/mmm", "property": "Bader charges", "method": {"name": "r²SCAN, with Bader's analysis of the density", "program": "our DFT code", "known_error": "In our tests on over 100 crystals, our DFT code's and VASP's mean charges of an element differed by 0.01 e in the median, and by about 0.3 e at most, in perchlorates, where our DFT code's match a calculation with all the electrons."}, "notes": ["Sites are numbered by element in the order of the structure's list, and are given only where an element's atoms differ by 0.05 e or more.", "A Bader charge is not an oxidation state: in a salt it's usually smaller, and in an alloy it also counts how the atoms share the space.", "Our own script averages the atoms' charges, and gives any maximum of the density on a bond between two like atoms of a non-metal or metalloid to those atoms.", "Electrons between the atoms, as in an electride, count as an atom's unless the density has a maximum there."], "values": {"mean_charges_e": {"La": 1.44, "Cu": -0.38, "In": -0.18}, "charges_of_unlike_sites_e": {"In1": -0.49, "In2": -0.02}, "mean_basin_volumes_Å3": {"La": 27.4, "Cu": 17.4, "In": 26.0}}, "structure": {"cell": {"a": 4.799, "c": 8.729}, "sites": [["La", "1a", 0, 0, 0], ["Cu", "1b", 0, 0, 0.5], ["In", "2h", 0.5, 0.5, 0.1537], ["In", "4i", 0, 0.5, 0.3348]], "relaxed_in": "r²SCAN", "starting_structure": "a calculated one from the Alexandria database"}, "ground_state": {"method": "r²SCAN", "program": "our DFT code", "energy_above_hull_meV_per_atom": 65, "magnetic_order": "none"}, "run_times": {"this_property": ["Our DFT code, r²SCAN single point with Bader charges (8 atoms, 432 k-points): 26 s on 4 vCPUs (Intel Xeon)."]}}